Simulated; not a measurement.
{"step": "Ru(CH3C(CH)CHC(CH2)CH3)* → Ru* + CH3C(CH)CHC(CH2)CH3*", "face": "Ru(10-15)", "about": "Part of a network of reactions for the thermal atomic layer deposition of Ru on itself. The slab was cut from the crystal at rev-vdW-DF2's lattice (a = 2.711, c = 4.276 Å), and is 7.2 Å thick, with its lowest 50% of atoms held. It has narrow (0001) terraces, between steps of both close-packed sorts. In rev-vdW-DF2's tests of this slab with Cl, CO and an adatom, a finer k-mesh than the energies' moved an energy of adsorption by up to 0.01 eV (0.6%), a wider cell (where the site was the same) by 0.01 eV (0.6%), and more held layers by 0.13 eV (7.0%), where the percentages are of those energies' mean size.", "method": "Plane-wave PAW DFT in our DFT code. rev-vdW-DF2 made the structures and vibrations, from starts that learned potentials proposed, and r²SCAN+rVV10, optB88-vdW and RPBE are single points on those structures. optB88-vdW is close kin to rev-vdW-DF2, so their agreement shows little, and RPBE has no dispersion, so it binds large fragments too weakly. A star marks what is adsorbed. Each fragment is alone in its cell on a clean face, where a film that grows is crowded and rough. Energies are electronic, with no zero-point energy unless they say so. The slab is Ru80, with its lowest 40 atoms held, in a cell of 1.35 nm² by 25 Å, with a dipole correction. Its k-mesh is 2×2 shifted for structures and 3×3 for energies, which are extrapolated from a Gaussian smearing of 0.2 eV. Each energy had a search for lower electronic states. rev-vdW-DF2's also tested for a magnet, and the other methods have spin only where it found one. Wavenumbers are with the slab held still, so by the reduced mass the stretch of a bond to one of its atoms is too low, by up to about half where that atom is much the lighter. Reactants and products are each at their lowest found, and apart, from runs that aren't among those timed here. Atoms count as bonded within 1.22 times the sum of their covalent radii plus 0.1 Å, and hollows of different stacking aren't told apart.", "search": "The learned potential PET-MAD began 32 scans, and refined the lowest, which it also tried at 24 other places. Another learned potential climbed from 32 copies of the lowest tops. A second search began from a low pose of Ru(CH3C(CH)CHC(CH2)CH3)* that DFT had relaxed. DFT tried 2 of the lowest paths, and a lower one may exist. Moves between sites and conformers are taken to be faster than the step. One calculator jumped between all these structures, which is the likely cause of any warning on its trajectory's energy.", "known_errors": ["Against 15 barriers of small molecules on Ru, Rh, Ir and NiAl, derived from measurements (three are those of functionals that match molecular beams, one of them RPBE), the mean absolute error was 0.41 eV (46% of the mean size) in rev-vdW-DF2, 0.50 (55%) in r²SCAN+rVV10, 0.35 (39%) in optB88-vdW and 0.16 (18%) in RPBE. On average rev-vdW-DF2 put the 7 from the gas 0.56 eV (77%) too low, the 5 splittings on the surface 0.29 eV (31%) too low and the 3 recombinations 0.28 eV (22%) too high. In rev-vdW-DF2, 29 differences between them of over 0.2 eV (0.87 on average) were 58% off, and 86% had the right sign. So rev-vdW-DF2 missed our pass mark (0.2 eV and 25%, with differences under 50% off and 85% right in sign). RPBE met it. Trends between faces are barely tested. No measured case had a halogen, a precursor or a large ligand, or was on Mo or a silicide.", "In all 26 whole reactions that were checked against tabulated enthalpies (of metal halides, carbonyls and RuO₄), all four methods put the way from the gaseous precursor to the film too far uphill, by a mean 1.6 to 1.9 eV a molecule (47% to 57% of the mean size). Their spread doesn't show this error, and how it's shared among the steps is unknown.", "A random 162 steps were searched again on PET-MAD alone, about three times as hard and from another seed. In rev-vdW-DF2 its top was over 0.1 eV lower (about 14% of a typical barrier) in 24, and that much higher in 11. Only 10 of the lower ones were converged saddles that lead to the products, and those were at most 0.5 eV lower.", "As a test of the program alone, VASP made r²SCAN+rVV10 single points on the same structures for 1099 steps of smaller fragments without spin. Its barriers differed from our DFT code's by a mean 0.004 eV (0.6% of their mean size), and by at most 0.03."], "outcome": "The top is a saddle that was converged on DFT's forces, with a negative curvature along its mode. DFT relaxations from its two sides gave the structures before and after it. Those could stop at 0.05 eV/Å, so either may be a shelf and no true minimum.", "top_above_the_reactants_eV": {"rev-vdW-DF2": 1.44, "r²SCAN+rVV10": 1.56, "optB88-vdW": 1.44, "RPBE": 1.47, "range": "0.12 eV, 8% of their mean size (0.12 eV without RPBE)"}, "reaction_energy_eV": {"rev-vdW-DF2": 0.56, "r²SCAN+rVV10": 0.61, "optB88-vdW": 0.65, "RPBE": 0.78, "range": "0.22 eV, 34% of their mean size (0.09 eV without RPBE)", "signs": "agree"}, "rates": {"about": "By transition-state theory, at kT/h over the highest in free energy of the top and the two sides, with no tunnelling, diffusion or count of equivalent paths. Where two fragments meet, a constant is per site, and is to be multiplied by both coverages. The adsorbate's atoms vibrate harmonically on a rigid slab, with imaginary modes and those under 50 cm⁻¹ raised to that, which understates the entropy of what is loosely bound.", "°C": [200, 300, 400], "forward": {"rev-vdW-DF2_zero_point_change_to_the_top_eV": -0.07, "rev-vdW-DF2_prefactor_over_the_top_at_300_°C_per_s": "2.1e+13", "log10_rate_constant_per_s": {"rev-vdW-DF2": [-1.4, 1.2, 3.1], "r²SCAN+rVV10": [-2.6, 0.2, 2.2], "optB88-vdW": [-1.3, 1.3, 3.1], "RPBE": [-1.6, 1.0, 2.9], "range": [1.3, 1.1, 0.9], "range_without_RPBE": [1.3, 1.1, 0.9]}}, "backward": {"rev-vdW-DF2_zero_point_change_to_the_top_eV": 0.03, "rev-vdW-DF2_prefactor_over_the_top_at_300_°C_per_s": "9.6e+12", "log10_rate_constant_per_s": {"rev-vdW-DF2": [3.3, 5.0, 6.2], "r²SCAN+rVV10": [2.6, 4.4, 5.7], "optB88-vdW": [4.2, 5.8, 6.9], "RPBE": [5.3, 6.7, 7.6], "range": [2.7, 2.3, 1.9], "range_without_RPBE": [1.6, 1.4, 1.2]}}}, "in_rev-vdW-DF2": {"apart": {"Ru(CH3C(CH)CHC(CH2)CH3)*": "Ru to 5 Ru; C to 2 Ru (×2); C to 1 Ru (×3)", "Ru*": "Ru to 5 Ru", "CH3C(CH)CHC(CH2)CH3*": "C to 3 Ru; H to 1 Ru; C to 1 Ru (×2); C to 2 Ru (×2)"}, "along_the_path": {"before": {"eV_against_the_top_on_the_structures_mesh": -0.92, "parting_Ru1–C2_Å": 2.15, "bonded": "Ru to 5 Ru; C to 1 Ru (×3)"}, "top": {"eV_against_the_top_on_the_structures_mesh": 0.0, "parting_Ru1–C2_Å": 3.02, "bonded": "Ru to 5 Ru; C to 2 Ru; C to 1 Ru (×4)"}, "after": {"eV_against_the_top_on_the_structures_mesh": -0.6, "parting_Ru1–C2_Å": 3.56, "bonded": "Ru to 5 Ru; C to 3 Ru; C to 1 Ru (×3); C to 2 Ru"}}, "at_the_top": {"bonds_to_the_slab_Å": {"Ru1–Ru(s)": [2.44, 2.47, 2.47, 2.68, 2.74], "C2–Ru(s)": [2.1, 2.12], "C4–Ru(s)": [2.26], "C9–Ru(s)": [2.31], "C11–Ru(s)": [2.19], "C12–Ru(s)": [2.17]}, "own_bonds_Å": {"C2–C4": 1.42, "C4–C5": 1.52, "C4–C9": 1.46, "C9–C11": 1.47, "C11–C12": 1.43, "C11–C15": 1.51}, "bader_charge_e": -0.67, "bader_charges_e": {"Ru1": -0.04, "C2": -0.43, "C4": -0.04, "C5": 0.03, "C9": -0.16, "C11": -0.08, "C12": -0.16, "C15": 0.02}, "work_function_eV": {"clean": 4.87, "with_it": 4.17}, "d_band_centre_of_the_bonded_atoms_when_clean_eV": -1.43, "largest_move_of_a_slab_atom_Å": 0.14, "wavenumbers_cm-1": "151i 63 88 115 123 128 140 178 187 196 225 256 323 347 368 412 419 459 540 580 594 681 758 847 859 868 954 972 987 998 1008 1023 1163 1234 1279 1317 1326 1352 1355 1413 1420 1425 1434 1446 2656 2778 2895 2933 2949 2991 2994 3009 3025 3087", "structure_Å": "Ru1 0.00 0.00 0.50; C2 2.85 0.31 1.44; H3 2.54 -0.59 2.05; C4 2.69 1.54 2.12; C5 1.91 1.59 3.42; H6 0.82 1.60 3.25; H7 2.14 0.68 4.01; H8 2.16 2.47 4.02; C9 3.24 2.78 1.56; H10 4.34 2.72 1.34; C11 2.78 4.12 1.92; C12 1.39 4.43 2.01; H13 1.10 5.39 2.44; H14 0.62 3.65 2.10; C15 3.82 5.10 2.41; H16 4.75 5.05 1.82; H17 3.45 6.14 2.36; H18 4.08 4.88 3.46; Ru(s) -0.10 1.47 -1.49; Ru(s) 0.23 -1.41 -1.48; Ru(s) -2.18 -0.21 -0.65; Ru(s) 2.08 1.60 -0.05; Ru(s) 2.45 -1.08 -0.08; Ru(s) 1.93 4.35 -0.09"}}, "run_times": ["a search for a fragment's poses with the learned potential PET-MAD (98 atoms): 1,046 s on 16 vCPUs (AMD EPYC).", "a search for a step's saddles with the learned potential PET-MAD, 2 runs (98 atoms): 1,881 to 2,018 s each on 16 vCPUs (Intel Xeon).", "rev-vdW-DF2 search for a saddle and its ends in our DFT code, with the learned potential PET-MAD choosing the steps, 3 runs (98 atoms): 1,209 to 3,159 s each on 16 vCPUs (AMD EPYC, Intel Xeon).", "rev-vdW-DF2 relaxation of a slab in our DFT code (80 atoms): 45 s on 16 vCPUs (AMD EPYC).", "rev-vdW-DF2 single point on a slab in our DFT code, with a search for lower electronic states, 3 runs (80 to 98 atoms): 31 to 693 s each on 16 vCPUs (AMD EPYC).", "r²SCAN+rVV10 single point on a slab in our DFT code, with a search for lower electronic states, 2 runs (80 to 98 atoms): 170 to 392 s each on 16 vCPUs (AMD EPYC, Intel Xeon).", "optB88-vdW single point on a slab in our DFT code, with a search for lower electronic states, 2 runs (80 to 98 atoms): 45 to 78 s each on 16 vCPUs (AMD EPYC, Intel Xeon).", "RPBE single point on a slab in our DFT code, with a search for lower electronic states, 2 runs (80 to 98 atoms): 39 to 52 s each on 16 vCPUs (AMD EPYC).", "searches for saddles and their ends with a learned potential, and not DFT (98 atoms): 48 s on one shared H100.", "rev-vdW-DF2 force constants of an adsorbate by finite differences in our DFT code, 3 runs (98 atoms): 772 to 3,294 s each on 16 vCPUs (AMD EPYC, Intel Xeon)."]}